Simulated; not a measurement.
{"formula": "Ba2Au3GaAl4", "space_group": "P-4m2", "property": "optical response and colour of a metal", "method": {"name": "r²SCAN", "program": "dft", "known_error": "In our tests on 21 metals, its reflectance near 633 nm missed the measured one by 4 percentage points in the median, but by 19 to 28 in copper, TiN and AuAl₂, and in an earlier test by 38 in VN."}, "notes": ["The spectrum is that of independent particles, without local fields or spin–orbit coupling. The free electrons' damping isn't calculated, but taken as 0.1 eV. The transitions between bands are smeared by 0.1 eV, and their lifetimes, which would smooth peaks and dips, are left out.", "A reflectance is a flat surface's at normal incidence, and the colour is that of its mirror reflection in daylight. They and ε are means over polarisations. The film is free-standing and has that mean ε, and the sunlight is AM1.5G. The sphere is far smaller than the wavelength, and a value for a range is a mean over photon energy.", "r²SCAN puts the filled d bands of Au too high, so any transitions from them begin too low, in a true metal by some tenths of an eV.", "The lowest plasmon is taken as the first energy at which ε₁ rises through zero with an ε₂ under 2, or under 5 if that zero is sharp. The strongest peak of energy loss can lie far higher. Over 8 eV ε₁ often grazes zero, so the plasmon can be many eV wide, and another zero could have counted. Its energy hasn't been tested against measurement."], "structure": {"cell": {"a": 4.578, "c": 10.811}, "sites": [["Ba", "2g", 0, 0.5, 0.2477], ["Au", "1a", 0, 0, 0], ["Au", "2g", 0, 0.5, 0.6227], ["Ga", "1b", 0.5, 0.5, 0], ["Al", "1c", 0.5, 0.5, 0.5], ["Al", "1d", 0, 0, 0.5], ["Al", "2g", 0, 0.5, 0.8707]], "relaxed_in": "r²SCAN", "starting_structure": "a calculated one from the Alexandria database"}, "values": {"unscreened_plasma_energy_of_free_electrons_eV": 4.29, "least_unscreened_plasma_energy_over_polarisations_eV": 2.53, "polarisation_of_plasmon_and_onset": "across c", "lowest_plasmon_eV": 11.5, "interband_onset_eV": null, "reflectance_percent": {"450 nm": 50, "550 nm": 62, "633 nm": 63, "650 nm": 64}, "permittivity_at_633_nm": {"ε1": -8.7, "ε2": 16}, "interband_ε2": {"0.5 eV": 63, "0.75 eV": 39, "1 eV": 30, "1.25 eV": 23, "1.5 eV": 29, "2 eV": 16, "3 eV": 9.5, "5 eV": 6.0}, "plasmonic_quality_−ε1/ε2_at_633_nm": 0.53, "colour_CIELAB": {"L*": 82, "a*": -3, "b*": 10, "C*": 10}, "sunlight_absorbed_by_an_opaque_piece_percent": 37, "daylight_through_a_10_nm_film_percent": 29, "width_of_hyperbolic_range_eV": 0.0, "absorption_of_a_small_sphere_in_water_um2_per_um3": {"400 to 700 nm": 22, "700 to 1350 nm": 5.1}, "mean_interband_ε2_from_800_to_2500_nm": 33}, "ground_state": {"method": "r²SCAN", "program": "dft", "energy_above_hull_meV_per_atom": 33, "magnetic_order": "none"}, "notes_on_the_results": {"notes": ["The free electrons' plasma energy is 4.29 eV (4.9 across c and 2.5 along c). The plasmon is given for light polarised across c, where the crystal conducts best. That polarisation's ε₁ first rises through zero at 1.37 eV, but with an ε₂ of 23 that is too damped to count as a plasmon. The lowest zero that is sharp, or has little loss, is the plasmon at 11.50 eV.", "For light polarised across c, the ε₂ of the transitions between bands is already over 1 at 0.3 eV, the lowest energy that is looked at, so no onset is given. A clear window, in which it stays under 1 just above the plasmon, is looked for only where the plasmon lies under 5 eV.", "At 633 nm, depending on the polarisation, it reflects 64% across c and 61% along c, a contrast of 3 points.", "The absorption of a small sphere of it in water has no strong, clear peak between 0.5 and 5 eV, but rises to 79 μm² per μm³ by 5 eV. The sphere's plasmon needs ε₁ near −3.5 and a small ε₂.", "From 2.87 eV to 3.99 eV, ε₁ is negative for one polarisation and positive for another, and that is the widest of several such stretches. But to count as hyperbolic it has to be larger in size than ε₂ in both, and no such range is 0.05 eV wide. Within that stretch it comes nearest at 3.84 eV, where ε is −3.1 + 7.4i across c and 2.2 + 9.6i along c."]}, "run_times": {"this_property": ["r²SCAN single point with independent-particle optics (10 atoms, 256 k-points, 128-point k-mesh for the optics, 128 bands, k·p interpolation between the k-points): 2.3 min on 4 vCPUs (AMD EPYC)."]}}